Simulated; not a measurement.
{"subject": "Diffusion of O as an interstitial along the metastable form of the Σ5 (310)[001] symmetric tilt boundary of CuAl2 (θ phase)", "series": ["Interstitials diffusing along the metastable form of the Σ5 (310)[001] symmetric tilt boundary of CuAl2 (θ phase), in which the moving element changes", "Diffusion of O as an interstitial along grain boundaries of CuAl2 (θ phase), in which the boundary changes"], "method": "Plane-wave PAW r²SCAN, at a cutoff of 540 eV, with no spin–orbit coupling, zero-point energy, tunnelling or entropy. The periodic cell has 168 sites and one defect, 9.6 Å from its images. Its size is fixed, as are the atoms at its second boundary, 13.4 Å away. The perfect crystal's cell has 96 sites, and meshes that are about as dense. A learned potential proposed the defect's forms and the hops between them, some of several atoms at once, within about 4.5 Å of the boundary. An optimiser of ours then relaxed on r²SCAN's forces the forms that might be lowest, and the forms and saddles of the lowest routes, aiming at 0.03 eV/Å, on 4 k-points and with a Gaussian smearing of 0.25 eV. Those runs had no spin. For some lesser hop it found only a path that stays under the route's top, and no saddle. Hops in which atoms pass from site to site in a ring round the cell, or that take an antisite about half its width from the rest of the defect, were left out. Each relaxed hop was traced from end to end, in steps that move no atom by more than about 1 Å, so a short one may have no points but its ends and its top. No frequencies were calculated. Each energy is a single point on 23 k-points, with a search for lower electronic states, extrapolated from a smearing of 0.15 eV. There the program solves a few k-points and interpolates to the rest, and the search's trials take a coarser mesh. The other methods are such single points on r²SCAN's deciding structures, on 23 k-points, scaled to their own volume of CuAl2: PBEsol (510 eV, lengths × 1.0011) and RPBE (510 eV, lengths × 1.0199). Lengths, charges and moments are r²SCAN's. A route is a chain of hops that carries O on without end, at least partly along the named direction, and its migration barrier is its highest point over that defect's lowest form. Each migration barrier counts from the lowest state in its own cell, so where the boundary binds the mover it can have a higher one than the crystal and still carry more.", "known_errors": "In random cases without a gap, a second search, twice as hard and on another potential, changed the easiest direction's value by 0.03 eV on average (2% of the mean value), and by over 0.1 eV in 4 of 32, and the other direction's by 0.02 eV on average (1% of the mean value), and by over 0.1 eV in 3 of 32. In tests, mostly of metals' grain boundaries, a new search in a cell of about twice the area changed the easiest direction's value by 0.15 eV on average (8% of the mean value), and by over 0.1 eV in 7 of 12, and the other direction's by 0.13 eV on average (6% of the mean value), and by over 0.1 eV in 3 of 11. One ordered boundary or interface at 0 K isn't a real one, which is more disordered and has many routes.", "lab_check": "Too few measurements could be compared to pass or fail our migration barriers in conducting compounds. The mean error of r²SCAN was 1.56 eV for 3 loosely measured activation energies of guests in films of TiN (205% of their size, with all of ours too high). Such measurements disagree widely, and a film may have open gaps between its grains.", "clean_boundary": {"method": "r²SCAN", "crystal": "θ phase", "sigma": 5, "disorientation_deg": 36.87, "energy_J_m2": 0.562, "excess_volume_A": 0.13, "work_of_separation_J_m2": 2.14, "roomiest_hole_radius_A": 2.15, "roomiest_hole_radius_in_the_bulk_A": 1.85, "repeat_in_coincidence_cells": 1, "found_by": "A search of 3,098 trials on interatomic potentials, ranked by the learned PET-MAD, varied the grains' slide, the boundary's number of atoms and its repeat, at the crystal's composition. r²SCAN relaxed the lowest candidates, and this is the lowest of those that ended soundly, or the simplest that ties with it. "}, "doubts": ["Some of these results are doubtful; see the notes after them."], "in_the_perfect_crystal": [{"defect": "O as an interstitial", "searched": {"PET-MAD": {"starts": 27, "forms": 2, "paths": 23}, "r²SCAN": {"forms": 1, "paths": 1}}, "forms": [{"form": "A", "O": {"neighbours_A": {"Al": [1.92, 1.92, 1.92, 1.92]}, "next_atom_beyond_those_A": 3.07, "Voronoi_volume_A3": 10.5}, "over_the_lowest_form_eV": {"r²SCAN": 0.0}}], "main_hops": [{"hop": 1, "between_forms": ["A", "A"], "atoms_that_move_A": [["O", 2.4]], "O_at_the_top": {"neighbours_A": {"Al": [1.76, 1.76, 1.98]}, "next_atom_beyond_those_A": 2.66, "Voronoi_volume_A3": 10.8, "Bader_charge_e": -1.82}, "top_over_its_two_ends_eV": {"r²SCAN": [1.36, 1.36]}, "top_over_the_lowest_form_eV": {"r²SCAN": 1.36}}], "lowest_route_in_any_direction": {"hops_in_a_repeat": 2, "repeat_A": 4.8, "highest_hop": 1, "migration_barrier_eV": {"r²SCAN": 1.36, "PBEsol": 1.18, "RPBE": 1.07}}}], "at_the_boundary": [{"defect": "O as an interstitial", "searched": {"PET-MAD": {"starts": 322, "forms": 58, "paths": 738}, "r²SCAN": {"forms": 30, "paths": 24, "further_tops_looked_at": 64}}, "forms": [{"form": "A", "O": {"height_A": 0.01, "neighbours_A": {"Al": [1.91, 1.92, 1.96, 1.97]}, "next_atom_beyond_those_A": 3.04, "Voronoi_volume_A3": 11.8}, "over_the_lowest_form_eV": {"r²SCAN": 0.0}}, {"form": "B", "O": {"height_A": 0.79, "neighbours_A": {"Al": [1.87, 1.88, 2.02, 2.03]}, "next_atom_beyond_those_A": 3.1, "Voronoi_volume_A3": 11.7}, "over_the_lowest_form_eV": {"r²SCAN": 0.26}}, {"form": "C", "O": {"height_A": 3.63, "neighbours_A": {"Al": [1.87, 1.9, 1.92, 1.97]}, "next_atom_beyond_those_A": 3.09, "Voronoi_volume_A3": 10.6}, "over_the_lowest_form_eV": {"r²SCAN": 0.31}}, {"form": "D", "O": {"height_A": 3.63, "neighbours_A": {"Al": [1.88, 1.9, 1.92, 1.96]}, "next_atom_beyond_those_A": 3.09, "Voronoi_volume_A3": 10.6}, "over_the_lowest_form_eV": {"r²SCAN": 0.32}}, {"form": "E", "O": {"height_A": 1.88, "neighbours_A": {"Al": [1.79, 1.79, 1.85]}, "next_atom_beyond_those_A": 2.97, "Voronoi_volume_A3": 12.4}, "over_the_lowest_form_eV": {"r²SCAN": 0.66}}, {"form": "F", "O": {"height_A": 0.59, "neighbours_A": {"Al": [1.84, 1.86, 1.87]}, "next_atom_beyond_those_A": 2.22, "Voronoi_volume_A3": 10.1}, "over_the_lowest_form_eV": {"r²SCAN": 1.92}}], "main_hops": [{"hop": 1, "between_forms": ["C", "D"], "atoms_that_move_A": [["O", 2.38]], "O_at_the_top": {"height_A": 3.55, "neighbours_A": {"Al": [1.88, 1.89, 1.93, 1.99]}, "next_atom_beyond_those_A": 3.13, "Voronoi_volume_A3": 10.9}, "top_over_its_two_ends_eV": {"r²SCAN": [0.38, 0.37]}, "top_over_the_lowest_form_eV": {"r²SCAN": 0.69}}, {"hop": 2, "between_forms": ["C", "D"], "atoms_that_move_A": [["O", 2.42]], "O_at_the_top": {"height_A": 3.55, "neighbours_A": {"Al": [1.89, 1.89, 1.93, 1.98]}, "next_atom_beyond_those_A": 3.14, "Voronoi_volume_A3": 10.9}, "top_over_its_two_ends_eV": {"r²SCAN": [0.39, 0.38]}, "top_over_the_lowest_form_eV": {"r²SCAN": 0.7}}, {"hop": 3, "between_forms": ["E", "B"], "atoms_that_move_A": [["O", 1.6]], "O_at_the_top": {"height_A": 1.18, "neighbours_A": {"Al": [1.87, 1.93, 1.93]}, "next_atom_beyond_those_A": 2.4, "Voronoi_volume_A3": 12.1}, "top_over_its_two_ends_eV": {"r²SCAN": [0.3, 0.7]}, "top_over_the_lowest_form_eV": {"r²SCAN": 0.96}}, {"hop": 4, "between_forms": ["F", "A"], "atoms_that_move_A": [["O", 2.83]], "O_at_the_top": {"height_A": 0.71, "neighbours_A": {"Al": [1.84, 1.86, 2.28, 2.3], "Cu": [2.25, 2.29]}, "next_atom_beyond_those_A": 3.16, "Voronoi_volume_A3": 10.0}, "top_over_its_two_ends_eV": {"r²SCAN": [0.26, 2.19]}, "top_over_the_lowest_form_eV": {"r²SCAN": 2.19}}, {"hop": 5, "between_forms": ["E", "D"], "atoms_that_move_A": [["O", 4.16]], "O_at_the_top": {"height_A": 2.37, "neighbours_A": {"Al": [1.74, 1.74], "Cu": [1.95]}, "next_atom_beyond_those_A": 2.63, "Voronoi_volume_A3": 11.2}, "top_over_its_two_ends_eV": {"r²SCAN": [1.59, 1.94]}, "top_over_the_lowest_form_eV": {"r²SCAN": 2.25}}, {"hop": 6, "between_forms": ["F", "C"], "atoms_that_move_A": [["O", 4.38]], "O_at_the_top": {"height_A": 1.74, "neighbours_A": {"Al": [1.75, 1.82], "Cu": [2.13, 2.18]}, "next_atom_beyond_those_A": 2.71, "Voronoi_volume_A3": 10.6}, "top_over_its_two_ends_eV": {"r²SCAN": [0.34, 1.95]}, "top_over_the_lowest_form_eV": {"r²SCAN": 2.26}}], "lowest_route_along_[001]": {"hops_in_a_repeat": 2, "repeat_A": {"[001]": 4.8, "[1-30]": 0.0}, "highest_hop": 2, "migration_barrier_eV": {"r²SCAN": 0.7, "PBEsol": 0.39, "RPBE": 0.41}}, "lowest_route_along_[1-30]": {"hops_in_a_repeat": 6, "repeat_A": {"[001]": 2.4, "[1-30]": 9.49}, "highest_hop": 6, "migration_barrier_eV": {"r²SCAN": 2.26, "PBEsol": 2.05, "RPBE": 1.86}}}], "result": {"in the perfect crystal": {"migration_barrier_eV": {"r²SCAN": 1.36, "PBEsol": 1.18, "RPBE": 1.07}}, "along [001]": {"migration_barrier_eV": {"r²SCAN": 0.7, "PBEsol": 0.39, "RPBE": 0.41}}, "along [1-30]": {"migration_barrier_eV": {"r²SCAN": 2.26, "PBEsol": 2.05, "RPBE": 1.86}}, "segregation_energy_eV_negative_if_bound": {"r²SCAN": -0.32, "PBEsol": -0.26, "RPBE": -0.26}, "easiest_top_over_the_lowest_state_in_the_perfect_crystal_eV": {"r²SCAN": 0.38, "PBEsol": 0.12, "RPBE": 0.15}, "easiest_direction_less_the_perfect_crystal_eV": {"r²SCAN": -0.66, "PBEsol": -0.8, "RPBE": -0.66}, "agreement": "The methods agree on the sign. In r²SCAN, PBEsol and RPBE the migration barrier is lower along the boundary. They span 0.14 eV, or 18% of the largest.", "with_the_segregation_energy_counted": {"about": "That difference plus the segregation energy is the change in the activation energy of the flux that this defect carries, while it's dilute and in equilibrium with the perfect crystal. A strongly bound one soon fills its sites, and then gains less. Another defect may carry more.", "easiest_direction_less_the_perfect_crystal_eV": {"r²SCAN": -0.98, "PBEsol": -1.06, "RPBE": -0.92}, "agreement": "The methods agree on the sign. In r²SCAN, PBEsol and RPBE that flux has a lower activation energy along the boundary. They span 0.14 eV, or 13% of the largest."}, "log10_rates": {"about": "The common logarithm of (kT/h) exp(−E/kT), per second, with that migration barrier as E. The prefactor is assumed, and entropies and correlation are left out, so it may be off by a few powers of ten. It's for a defect that is already there.", "at_100_C": {"easiest direction": {"r²SCAN": 3.4, "PBEsol": 7.6, "RPBE": 7.4, "spread": 4.2}, "perfect crystal": {"r²SCAN": -5.5, "PBEsol": -3.0, "RPBE": -1.6, "spread": 3.9}}, "at_400_C": {"easiest direction": {"r²SCAN": 7.9, "PBEsol": 10.2, "RPBE": 10.1, "spread": 2.3}, "perfect crystal": {"r²SCAN": 3.0, "PBEsol": 4.3, "RPBE": 5.1, "spread": 2.1}}}}, "structures": {"of": "O as an interstitial, at the boundary, relaxed in r²SCAN", "cell_A": [[9.5995, 0.0, 0.0], [-2.3999, 9.4891, 0.0], [0.0, 0.0, 26.8257]], "boundary_at_z_A": 13.41, "symbols": "Al Al Al Cu Cu Al Al Al Al Cu Cu Al Al Al Al Cu Cu Al Al Al Al Cu Cu Al Al Al Cu Cu Al Al Al Al Cu Cu Al Al Al Al Cu Cu Al Al Al Al Cu Cu Al Al Al Al Cu Cu Al Al Al Al Cu Cu Al Al Al Al Cu Cu Al Al Al Al Cu Cu Al Al Al Al Cu Cu Al Al Al Al Cu Cu Al Al Al Al Cu Cu Al Al Al Al Cu Cu Al Al Al Al Cu Cu Al Al Al Al Cu Cu Al Al Al Al Cu Cu Al Al Al Al Cu Cu Al Al Al Al Cu Cu Al Al Al Al Cu Cu Al Al Al Al Cu Cu Al Al Al Al Cu Cu Al Al Al Al Cu Cu Al Al Al Al Cu Cu Al Al Al Al Cu Cu Al Al Al Al Cu Cu Al Al O", "lowest_form_A": [[3.6, 2.92, 0.1], [3.6, 8.61, 0.6], [1.2, 2.2, 1.25], [2.38, 4.55, 1.33], [4.82, 4.55, 1.33], [6.0, 6.79, 1.36], [3.6, 0.44, 1.42], [6.0, 6.83, 25.49], [1.2, 3.56, 25.77], [4.82, 1.04, 26.03], [2.38, 1.04, 26.03], [3.6, 5.93, 26.42], [8.4, 2.92, 0.1], [8.4, 8.61, 0.6], [6.0, 2.2, 1.25], [7.18, 4.55, 1.33], [9.62, 4.55, 1.33], [10.8, 6.79, 1.36], [8.4, 0.44, 1.42], [10.8, 6.83, 25.49], [6.0, 3.56, 25.77], [9.62, 1.04, 26.03], [7.18, 1.04, 26.03], [8.4, 5.93, 26.42], [3.59, 2.86, 2.87], [3.6, 6.09, 2.89], [4.8, 8.31, 2.97], [2.4, 8.31, 2.97], [1.19, 0.96, 3.52], [1.19, 4.27, 3.55], [5.99, 6.72, 4.63], [3.59, 0.32, 4.71], [4.78, 2.59, 5.04], [2.39, 2.59, 5.04], [3.59, 8.02, 5.27], [3.58, 4.84, 5.29], [1.18, 0.92, 6.52], [1.18, 4.18, 6.63], [4.77, 6.39, 6.9], [2.37, 6.4, 6.89], [5.96, 8.62, 7.12], [3.58, 2.36, 7.26], [3.57, 7.97, 8.47], [3.57, 4.76, 8.49], [2.38, 0.69, 8.74], [4.76, 0.69, 8.75], [1.19, 2.95, 8.99], [5.96, 6.12, 9.15], [5.95, 8.54, 10.35], [3.57, 2.22, 10.38], [2.36, 4.45, 10.74], [4.74, 4.46, 10.78], [3.53, 6.78, 10.83], [1.17, 0.26, 10.87], [1.12, 2.57, 11.96], [5.97, 6.01, 12.32], [2.35, 8.47, 12.62], [4.8, 8.5, 12.64], [3.51, 3.53, 13.0], [3.56, 6.57, 13.5], [3.56, 0.87, 14.05], [5.94, 7.27, 14.69], [4.76, 4.93, 14.74], [2.32, 4.91, 14.72], [1.08, 2.77, 14.91], [3.57, 9.07, 14.84], [3.56, 6.62, 16.29], [3.57, 3.42, 16.34], [2.37, 1.21, 16.4], [4.77, 1.2, 16.39], [5.97, 8.52, 16.95], [5.95, 5.23, 16.98], [1.18, 2.79, 18.08], [3.57, 9.18, 18.12], [2.38, 6.91, 18.48], [4.77, 6.92, 18.48], [3.58, 1.48, 18.7], [3.59, 4.67, 18.73], [5.99, 8.57, 19.98], [5.98, 5.32, 20.09], [2.39, 3.1, 20.33], [4.79, 3.09, 20.33], [1.2, 0.86, 20.56], [3.58, 7.15, 20.7], [3.6, 1.51, 21.89], [3.6, 4.74, 21.91], [4.79, 8.79, 22.19], [2.4, 8.8, 22.19], [6.0, 6.54, 22.47], [1.2, 3.39, 22.58], [1.2, 0.96, 23.77], [3.6, 7.3, 23.87], [4.8, 5.04, 24.18], [2.41, 5.03, 24.17], [3.6, 2.72, 24.25], [6.0, 9.15, 24.35], [8.39, 2.86, 2.87], [8.4, 6.1, 2.88], [9.6, 8.31, 2.97], [7.2, 8.31, 2.97], [5.99, 0.97, 3.52], [5.99, 4.27, 3.55], [10.79, 6.72, 4.63], [8.39, 0.32, 4.7], [9.58, 2.59, 5.04], [7.18, 2.59, 5.05], [8.39, 8.02, 5.27], [8.38, 4.84, 5.29], [5.97, 0.92, 6.53], [5.98, 4.16, 6.65], [9.57, 6.4, 6.89], [7.17, 6.4, 6.89], [10.77, 8.63, 7.12], [8.38, 2.35, 7.25], [8.37, 7.96, 8.47], [8.36, 4.76, 8.47], [7.17, 0.69, 8.74], [9.56, 0.68, 8.73], [5.94, 2.96, 9.03], [10.76, 6.11, 9.14], [10.78, 8.53, 10.34], [8.35, 2.28, 10.25], [7.16, 4.47, 10.74], [9.55, 4.45, 10.72], [8.39, 6.78, 10.85], [5.97, 0.36, 10.92], [5.96, 2.68, 12.08], [10.73, 5.82, 12.44], [7.15, 8.45, 12.63], [9.6, 8.44, 12.62], [8.33, 3.79, 12.94], [8.35, 6.61, 13.58], [8.48, 0.81, 14.1], [10.78, 7.32, 14.68], [9.57, 5.03, 14.84], [7.13, 4.95, 14.78], [5.97, 2.72, 14.77], [8.39, 9.02, 14.92], [8.36, 6.66, 16.33], [8.34, 3.44, 16.4], [7.18, 1.2, 16.37], [9.57, 1.18, 16.46], [10.77, 8.54, 16.95], [10.77, 5.25, 17.0], [5.98, 2.77, 18.06], [8.37, 9.17, 18.15], [7.17, 6.9, 18.5], [9.58, 6.92, 18.5], [8.38, 1.47, 18.72], [8.39, 4.68, 18.76], [10.79, 8.58, 19.97], [10.79, 5.33, 20.1], [7.19, 3.09, 20.33], [9.59, 3.09, 20.34], [5.99, 0.86, 20.55], [8.39, 7.15, 20.71], [8.39, 1.51, 21.9], [8.4, 4.73, 21.91], [9.59, 8.8, 22.19], [7.2, 8.79, 22.2], [10.8, 6.55, 22.48], [5.99, 3.39, 22.58], [6.0, 0.96, 23.76], [8.41, 7.3, 23.88], [9.59, 5.03, 24.18], [7.21, 5.03, 24.17], [8.4, 2.72, 24.25], [10.8, 9.15, 24.35], [-0.11, 2.34, 13.4]], "top_of_the_easiest_route_A": [[3.6, 2.92, 0.1], [3.6, 8.61, 0.6], [1.2, 2.2, 1.25], [2.38, 4.55, 1.33], [4.82, 4.55, 1.33], [6.0, 6.79, 1.36], [3.6, 0.44, 1.42], [6.0, 6.83, 25.49], [1.2, 3.56, 25.77], [4.82, 1.04, 26.03], [2.38, 1.04, 26.03], [3.6, 5.93, 26.42], [8.4, 2.92, 0.1], [8.4, 8.61, 0.6], [6.0, 2.2, 1.25], [7.18, 4.55, 1.33], [9.62, 4.55, 1.33], [10.8, 6.79, 1.36], [8.4, 0.44, 1.42], [10.8, 6.83, 25.49], [6.0, 3.56, 25.77], [9.62, 1.04, 26.03], [7.18, 1.04, 26.03], [8.4, 5.93, 26.42], [3.59, 2.84, 2.86], [3.6, 6.06, 2.91], [4.8, 8.28, 2.97], [2.4, 8.27, 2.97], [1.18, 0.92, 3.48], [1.19, 4.21, 3.54], [5.99, 6.65, 4.66], [3.59, 0.28, 4.66], [4.78, 2.53, 5.03], [2.38, 2.53, 5.03], [3.59, 7.92, 5.28], [3.58, 4.77, 5.3], [1.18, 0.83, 6.49], [1.18, 4.06, 6.64], [4.78, 6.28, 6.95], [2.36, 6.3, 6.94], [5.96, 8.5, 7.07], [3.58, 2.24, 7.23], [3.56, 7.82, 8.52], [3.57, 4.6, 8.49], [2.37, 0.62, 8.7], [4.73, 0.51, 8.7], [1.12, 2.79, 9.02], [5.97, 5.93, 9.23], [6.0, 8.4, 10.44], [3.53, 2.03, 10.46], [2.32, 4.29, 10.74], [4.73, 4.21, 10.75], [3.58, 6.51, 10.83], [1.13, 0.42, 10.84], [1.15, 2.53, 12.3], [5.92, 5.48, 12.53], [2.33, 8.96, 12.73], [4.79, 8.93, 12.7], [3.55, 3.8, 13.02], [3.54, 6.88, 13.42], [3.57, 1.25, 14.2], [5.96, 7.51, 14.55], [4.76, 5.19, 14.76], [2.35, 5.21, 14.77], [1.16, 2.96, 14.91], [3.57, 9.29, 14.93], [3.58, 6.86, 16.27], [3.56, 3.61, 16.32], [2.37, 1.38, 16.49], [4.77, 1.39, 16.48], [5.97, 8.67, 16.91], [5.96, 5.42, 16.96], [1.18, 2.97, 18.11], [3.58, 9.32, 18.16], [2.39, 7.05, 18.47], [4.78, 7.05, 18.47], [3.58, 1.62, 18.75], [3.59, 4.8, 18.74], [5.99, 8.69, 19.97], [5.98, 5.45, 20.07], [2.39, 3.22, 20.35], [4.79, 3.21, 20.34], [1.2, 0.97, 20.59], [3.59, 7.23, 20.69], [3.6, 1.59, 21.9], [3.6, 4.82, 21.93], [4.79, 8.86, 22.19], [2.41, 8.86, 22.19], [6.0, 6.61, 22.49], [1.2, 3.44, 22.59], [1.2, 1.0, 23.77], [3.6, 7.35, 23.88], [4.79, 5.06, 24.18], [2.41, 5.06, 24.18], [3.6, 2.75, 24.26], [6.0, 9.16, 24.35], [8.39, 2.84, 2.86], [8.39, 6.06, 2.9], [9.59, 8.28, 2.96], [7.19, 8.27, 2.98], [5.99, 0.92, 3.49], [5.99, 4.22, 3.55], [10.79, 6.66, 4.62], [8.38, 0.26, 4.69], [9.58, 2.52, 5.04], [7.18, 2.52, 5.04], [8.39, 7.92, 5.27], [8.37, 4.75, 5.28], [5.96, 0.83, 6.5], [5.97, 4.06, 6.66], [9.57, 6.26, 6.87], [7.18, 6.28, 6.97], [10.78, 8.54, 7.01], [8.37, 2.17, 7.23], [8.45, 7.89, 8.4], [8.31, 4.52, 8.46], [7.18, 0.53, 8.7], [9.55, 0.52, 8.72], [5.95, 2.73, 9.04], [10.69, 5.79, 9.12], [10.68, 8.6, 10.51], [8.32, 1.89, 10.57], [7.12, 4.14, 10.77], [9.51, 4.15, 10.76], [8.24, 6.39, 10.92], [5.96, 0.15, 10.75], [5.88, 2.35, 12.25], [10.72, 5.45, 12.57], [7.14, 8.85, 12.7], [9.57, 9.01, 12.76], [8.31, 3.72, 13.04], [8.39, 6.87, 13.44], [8.37, 1.18, 14.18], [10.76, 7.54, 14.56], [9.55, 5.18, 14.78], [7.15, 5.19, 14.75], [5.97, 2.94, 14.86], [8.36, 9.27, 14.95], [8.37, 6.84, 16.28], [8.35, 3.6, 16.33], [7.17, 1.38, 16.48], [9.57, 1.38, 16.48], [10.78, 8.67, 16.92], [10.77, 5.41, 16.98], [5.98, 2.97, 18.1], [8.37, 9.31, 18.16], [7.18, 7.04, 18.48], [9.58, 7.05, 18.48], [8.38, 1.61, 18.74], [8.39, 4.8, 18.75], [10.8, 8.69, 19.97], [10.78, 5.45, 20.08], [7.19, 3.21, 20.35], [9.59, 3.21, 20.35], [6.0, 0.97, 20.58], [8.39, 7.23, 20.69], [8.4, 1.58, 21.9], [8.4, 4.82, 21.93], [9.59, 8.86, 22.19], [7.21, 8.86, 22.19], [10.8, 6.61, 22.49], [5.99, 3.44, 22.59], [6.0, 1.0, 23.77], [8.4, 7.34, 23.87], [9.59, 5.06, 24.18], [7.21, 5.06, 24.18], [8.4, 2.74, 24.26], [10.8, 9.16, 24.35], [-0.01, 7.19, 9.87]]}, "notes_on_the_results": {"doubts": ["For O as an interstitial, at the boundary: in this narrow cell it can travel through its periodic image, by a closed row of displaced atoms or by leaving a part of itself behind, which is no lone defect's route. Such forms, and the hops whose proposed paths do so, were set aside. ", "For O as an interstitial, at the boundary: at its highest point along [001] the two sides have sheared by 0.4 Å, which one defect couldn't do to a wide boundary, so that barrier may depend on the cell's width.", "For O as an interstitial, at the boundary: the host can rebuild around it into a structure that is 0.21 eV lower in r²SCAN, at the relaxations' settings. That was set aside, so its forms here are only metastable, and a route through rebuilt ones might have a lower top."]}, "run_times": ["search for forms and paths on the learned potential PET-MAD, 2 runs (169 atoms): 2,419 to 8,483 s each on 16 vCPUs (AMD EPYC, Intel Xeon).", "r²SCAN relaxations of forms, paths and saddles in the DFT code, 110 runs (97 to 169 atoms): 89 to 10,219 s each on 8 vCPUs (AMD EPYC, AMD EPYC 9755, Intel Xeon).", "search for forms and paths on the learned potential PET-MAD, 26 runs (97 to 169 atoms): 2 to 3,231 s each on 8 vCPUs (AMD EPYC, AMD EPYC 9755, Intel Xeon).", "r²SCAN single point, with a search for lower electronic states, in the DFT code, 12 runs (169 atoms): 36 to 46 s each on one H100.", "PBEsol stresses of the perfect crystal, for its lattice, in the DFT code (6 atoms): 51 s on 16 vCPUs (AMD EPYC).", "PBEsol single point, with a search for lower electronic states, in the DFT code, 5 runs (169 atoms): 22 to 29 s each on one H100.", "RPBE stresses of the perfect crystal, for its lattice, in the DFT code (6 atoms): 49 s on 16 vCPUs (AMD EPYC).", "RPBE single point, with a search for lower electronic states, in the DFT code, 5 runs (169 atoms): 24 to 30 s each on one H100.", "r²SCAN single point, with a search for lower electronic states, in the DFT code (168 atoms): 32 s on one H200.", "PBEsol single point, with a search for lower electronic states, in the DFT code (168 atoms): 20 s on one H200.", "RPBE single point, with a search for lower electronic states, in the DFT code (168 atoms): 21 s on one H200.", "r²SCAN single point, with a search for lower electronic states, in the DFT code, 3 runs (96 to 97 atoms): 567 to 1,043 s each on 8 vCPUs (AMD EPYC, Intel Xeon).", "PBEsol single point, with a search for lower electronic states, in the DFT code, 3 runs (96 to 97 atoms): 271 to 347 s each on 8 vCPUs (AMD EPYC, Intel Xeon).", "RPBE single point, with a search for lower electronic states, in the DFT code, 3 runs (96 to 97 atoms): 272 to 378 s each on 8 vCPUs (AMD EPYC, Intel Xeon)."]}